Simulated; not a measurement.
{"formula": "LuYO3", "space_group": "P6_3/mmc", "property": "electronic permittivity and Born charges", "method": {"name": "HSE06 perturbation theory, with the ions held, on the structure from r²SCAN", "program": "dft", "known_error": "In our tests of HSE06 on 19 crystals without moments, the electronic permittivity was typically 2% from the measured one, and at worst 35% too low."}, "notes": ["The indices and the reflectance, at normal incidence, hold well below the gap and above the vibrations, and the polarisability is by Clausius and Mossotti's relation. A single permittivity is a mean over directions, and the single index and the reflectance follow from the mean electronic permittivity. The principal indices are listed lowest first, and the birefringence is their spread.", "Tensors have x along a and y in the plane of a and b, and a Born tensor is that of the atom at its site's listed position, with a row for each direction of the field. An element's sites are numbered in the structure's order.", "The structure's stability wasn't tested in HSE06.", "The remaining notes are on the crystal's structure and ground state.", "The gap in r²SCAN is typically 20 to 30% too narrow, by our tests."], "caution": "The crystal's structure or ground state is in some doubt; see the notes after the results.", "structure": {"cell": {"a": 3.648, "c": 12.694}, "sites": [["Lu", "2c", "1/3", "2/3", 0.25], ["Y", "2a", 0, 0, 0], ["O", "2b", 0, 0, 0.25], ["O", "4f", "1/3", "2/3", 0.0782]], "relaxed_in": "r²SCAN", "starting_structure": "a calculated one from the Materials Project"}, "values": {"electronic_permittivity": 3.58, "refractive_index": 1.89, "principal_refractive_indices": [1.868, 1.906, 1.906], "birefringence": 0.038, "reflectance_below_the_gap": 0.095, "electronic_polarisability_Å3_per_formula_unit": 8.08, "electronic_permittivity_tensor": [[3.63, 0, 0], [0, 3.63, 0], [0, 0, 3.49]], "born_charges_e": [{"site": "Lu", "mean": 3.43, "tensor": [[3.17, 0, 0], [0, 3.17, 0], [0, 0, 3.94]]}, {"site": "Y", "mean": 3.77, "tensor": [[4.05, 0, 0], [0, 4.05, 0], [0, 0, 3.22]]}, {"site": "O1", "mean": -2.24, "tensor": [[-2.52, 0, 0], [0, -2.52, 0], [0, 0, -1.67]]}, {"site": "O2", "mean": -2.48, "tensor": [[-2.35, 0, 0], [0, -2.35, 0], [0, 0, -2.75]]}]}, "ground_state": {"method": "r²SCAN", "program": "dft", "energy_above_hull_meV_per_atom": 75, "magnetic_order": "none"}, "notes_on_the_results": {"notes": ["The remaining notes are on the crystal's structure and ground state.", "Another structure of this formula, one built by analogy with a form of TmYO₃, in space group C2, lies 73 meV per atom below the crystal."]}, "run_times": {"this_property": ["HSE06 single point (10 atoms, 32 k-points): 13 s on 16 vCPUs (Intel Xeon).", "HSE06 DFPT permittivity and Born charges with their ground state (10 atoms, 32 k-points, further k-points of its own for the field's response): 29 s on 16 vCPUs (AMD EPYC).", "Together these used 11 vCPU-minutes."]}}